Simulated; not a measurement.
{"formula": "BaZn2As2", "space_group": "Pnma", "property": "relaxed structure and ground state", "method": {"name": "rVV10", "program": "VASP 6.6.1", "in_general": "The crystal is relaxed with density functional theory in VASP, a plane-wave PAW code, using rVV10, a nonlocal van der Waals functional, with spin. DFT starts from a learned potential's guess (PET-MAD or PET-OMat) where that lies near the starting structure, and from the starting structure too where the guess goes far. A few collinear magnetic orders are tried wherever a moment survives, and the relaxation keeps the starting symmetry unless such an order lowers it. All this is at 0 K, for perfectly ordered crystals, without zero-point energy, spin–orbit coupling or a Hubbard U. VASP gives the energies, forces and stresses, and our own optimiser moves the atoms and the cell, with the stress corrected for the finite cutoff."}, "values": {"volume_Å3_per_atom": 24.2, "density_g_per_cm3": 5.74, "formation_energy_eV_per_atom": -0.688, "band_gap_eV": 0.25, "least_direct_gap_eV": 0.25, "magnetic_order": "none"}, "structure": {"cell": {"a": 10.152, "b": 4.315, "c": 11.047}, "sites": [["Ba", "4c", 0.2475, 0.25, 0.3263], ["Zn", "4c", 0.051, 0.25, 0.619], ["Zn", "4c", 0.0997, 0.25, 0.051], ["As", "4c", 0.3507, 0.25, 0.0387], ["As", "4c", 0.4787, 0.25, 0.6599]], "relaxed_in": "rVV10", "starting_structure": "a measured one from the Crystallography Open Database", "before_relaxation": {"space_group": "Pnma", "cell": {"a": 10.01, "b": 4.246, "c": 10.91}, "sites": [["Ba", "4c", 0.2465, 0.25, 0.3248], ["Zn", "4c", 0.0498, 0.25, 0.6154], ["Zn", "4c", 0.0964, 0.25, 0.05], ["As", "4c", 0.348, 0.25, 0.0386], ["As", "4c", 0.4792, 0.25, 0.6618]]}}, "measured": ["Measured at an unlisted temperature: a = 10.010 Å, b = 4.246 Å and c = 10.910 Å (Zeitschrift für Naturforschung B 33, 151, 1978; COD 7221354). The relaxed volume is 4.4% larger. In the measured cell, the relaxed fractional coordinates put every atom within 0.05 Å of its measured place."], "notes_on_the_results": {"notes": ["Relaxed BaZn₂As₂: space group Pnma, 20 atoms in the primitive cell, 24.20 Å³ per atom, 5.74 g/cm³", "Neighbours: Ba has 7 As at 3.34 to 3.65 Å and 3 Zn (1 at 3.39 and 2 at 3.64 Å) [2 more As at 4.30 to 4.37 Å]. Zn1 has 4 As (2 at 2.54, 1 at 2.55 and 1 at 2.68 Å) [ZnAs₄, with angles of 94, 114, 116 and 117°]. Zn2 has 4 As (1 at 2.55, 2 at 2.60 and 1 at 2.63 Å) [ZnAs₄ tetrahedron, angles 105 to 115°]. As1 has 4 Zn (2 at 2.54, 1 at 2.55 and 1 at 2.68 Å) and 3 Ba (2 at 3.34 and 1 at 3.35 Å). As2 has 4 Zn (1 at 2.55, 2 at 2.60 and 1 at 2.63 Å) and 4 Ba (2 at 3.52 and 2 at 3.65 Å). The shortest Zn–Zn distance is 3.17 Å.", "Formation energy: −0.688 eV per atom, from bcc Ba (space group Im-3m), hcp Zn (space group P6_3/mmc) and grey As (space group R-3m).", "Magnetism: no moments survive from a start with parallel spins.", "Band gap (rVV10): 0.25 eV, direct, at Γ."]}, "run_times": {"this_calculation": ["VASP, rVV10 single point, 3 runs (20 atoms): from 1.8 min (48 k-points) to 2.0 min (12 k-points, spin-polarised, light settings) on 32 vCPUs, summing to 5.7 min.", "The learned potential PET-OMat, finite-difference Hessian to precondition DFT's relaxation (20 atoms): 8 s on 4 vCPUs (Intel Xeon).", "VASP, rVV10 relaxation (20 atoms, 24 k-points, 3 steps): 4.5 min on 32 vCPUs (AMD EPYC).", "VASP, rVV10 single point with band energies (20 atoms, 40 k-points, bands at 82 k-points): 7.1 min on 32 vCPUs (AMD EPYC).", "Together these used 9.3 vCPU-hours."]}}